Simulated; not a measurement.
{"formula": "Ta6VMo5", "space_group": "Immm", "property": "magnetic moments under pressure", "method": {"name": "r²SCAN, from cells of slightly less and more volume with the shape and atoms relaxed, at 0 K", "program": "dft", "known_error": "In our tests of r²SCAN on three strongly magnetic metals, the net moment's fall with pressure was within 12% of the measured one in two of them, but three times too small in YFe₂, and in 29 crystals whose d ln m/d ln V was 1 or more, another meta-GGA found no magnetic order in half, and typically differed by a factor of two in the rest."}, "notes": ["The values leave out spin–orbit coupling.", "The remaining notes are on the crystal's structure and ground state.", "r²SCAN can give a metal moments that are too large, or that the real one lacks, and can choose the wrong order."], "structure": {"cell": {"a": 4.544, "b": 6.425, "c": 13.633}, "sites": [["Ta", "4g", 0, 0.2525, 0], ["Ta", "8l", 0, 0.2489, 0.3326], ["V", "2b", 0, 0.5, 0.5], ["Mo", "2c", 0.5, 0.5, 0], ["Mo", "4i", 0, 0, 0.1634], ["Mo", "4j", 0.5, 0, 0.3327]], "relaxed_in": "r²SCAN", "starting_structure": "a calculated one from the Alexandria database"}, "values": {"log_moment_slope_with_log_volume": 2.31, "hydrostatic_bulk_modulus_GPa": 227}, "ground_state": {"method": "r²SCAN", "program": "dft", "energy_above_hull_meV_per_atom": 14, "magnetic_order": "antiferromagnetic"}, "notes_on_the_results": {"notes": ["With 2% less and more volume (steps of 0.02 in ln V), and the shape and atoms relaxed, in the same magnetic order, the pressure changes by +4.71 and −4.37 GPa, which is a bulk modulus of 227 GPa. Each 1% of volume changes a by 0.33%, b by 0.33% and c by 0.33%.", "The integral of the spin density's size, which is 0.21 μB per atom, changes by −4.81% when squeezed and by +4.43% when stretched, so d ln m/d ln V is 2.31."]}, "run_times": {"this_property": ["r²SCAN relaxation in a fixed cell, 7 runs (24 atoms, 294 k-points, spin-polarised): from 1.9 min to 3.4 min (both of those: 3 steps) on 16 vCPUs, summing to 20 min."]}}